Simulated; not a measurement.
{"material": "amorphous SiO₂/largely crystalline HfO₂ with an oxide layer of 50% La and 50% Pr", "family": "dipole layers between amorphous silica and largely crystalline hafnia", "design": {"dopant": "Pr", "codopant": "La", "share": 50}, "added_cations_1e14_per_cm2": {"La": 3.63, "Pr": 3.63}, "method": "Learned potentials made this structure. NEP89 quenched the two films, and PET-MAD relaxed them, and then, with every mass set to 25 u, melted the middle of the stack at 5000 K, held it at 3200 K for 4.5 ps, cooled it to 1400 K in 9 ps and then to 100 K, and relaxed it. r²SCAN in our DFT code at 500 eV (PAW, Γ point, dipole correction) then relaxed it for up to 12 steps, towards 0.12 eV/Å. Atoms tagged 0 stayed where the potentials put them, and those tagged 2 moved as one body. The undoped stacks' and crystalline oxides' values were calculated beforehand in our DFT code, with the same PAW files. A threshold shift is the vacuum step of a blank, which is the same stack with a layer of HfO₂, less this stack's. The learned potential is poor for open 4f shells, so it melted La in place of Pr, and only the DFT relaxation tells the two apart. There Pr is trivalent, with its 4f electrons held in the core, so their levels are left out of the gap.", "check_against_measurements": "This method missed its check: for six elements, differences between mean shifts were 0.32 V off, where 0.25 was allowed and predicting no change gives 0.44. That supports a large change's direction, and not its size. The other quantities are unchecked. No measured shift was compared for Pr.", "limits": "There is no silicon channel, gate metal or fixed charge, and the layer was put at the interface by hand. The potentials have no explicit long-range electrostatics. PET-MAD's energies favour large dipoles more than r²SCAN's do, so it probably exaggerates differences between layers. The slab's free faces can set its gap. The melt's height is fixed by an assumed volume for each oxide, which the added thickness mostly repeats.", "note": "This is one small glass. Its step scatters from glass to glass by 0.6 to 1.2 V, depending on the layer, so only the mean of many is a prediction. A state's shares are as our DFT code divides it among the atoms, and another division would give other shares.", "caution": "Some of these results are doubtful; see the notes after them.", "zero_of_the_shifts": "The blank only adds HfO₂ to HfO₂, which should shift nothing, yet its vacuum step lies 0.26 ± 0.05 V from that of the stack with no layer, for an unknown cause. So the zero of these shifts is unsure by about that much, and those from the blank were mostly more negative than the measured ones.", "threshold_shift_of_all_cells_V": {"mean": -0.665, "standard_error": 0.074, "cells": 126, "mean_from_the_stack_with_no_layer": -0.4}, "r2SCAN": {"vacuum_step_hafnia_less_silica_eV": -1.335, "slab_gap_eV": 4.313, "highest_filled_state_shares": {"O": 0.95, "Si": 0.02, "Hf": 0.01, "Pr": 0.01, "La": 0.01}, "lowest_empty_state_shares": {"O": 0.4, "Si": 0.0, "Hf": 0.59, "Pr": 0.0, "La": 0.01}, "threshold_shift_V": -0.355, "largest_force_left_eV_per_angstrom": 0.474, "dopants": {"La": {"effective_coordination_number": 5.11, "oxygen_bond_angstrom": 2.443, "share_of_its_oxygens_on_Si": 0.5, "share_of_its_oxygens_on_Hf": 0.44}, "Pr": {"effective_coordination_number": 5.96, "oxygen_bond_angstrom": 2.445, "share_of_its_oxygens_on_Si": 0.68, "share_of_its_oxygens_on_Hf": 0.32}}, "Si_O_Si_bridges": 41, "oxygens_on_one_Si": 15, "O_O_bonds": 0}, "structure_from_the_learned_potentials": {"cell_angstrom": [10.5, 10.5, 30.0], "elements": "O O O O O O O O O Si O O Si Si O Si Si Si O O O O O O O Si O O O O O Si O O O O O O O O O O Si Si Si O Si O O O Si O O O Si Si O O Si Si Si O Si O Si Si O O Si O Si Si O Hf O O O O O O O Hf Hf O O O Hf Hf O Hf O O O Hf Hf O Hf O O O Hf O O O O O O Hf O O O O Hf O O Hf O Hf Hf O O O O Hf O Hf O O O O O Hf O Hf Hf O Hf Hf O Hf O Hf O O O O Pr O Pr Pr Pr O La La O O La La O O O O O O", "tags": "10010001001010111010110111011000110111100011001000000010111011111011000022212112122111212112221111111212121121222111112212211211122222122122212211111111111111111111", "positions_angstrom": [[2.369, 1.344, 11.121], [7.977, 2.748, 7.124], [0.426, 9.484, 7.707], [3.326, 9.831, 12.78], [2.584, 2.646, 5.997], [4.185, 0.449, 6.458], [9.515, 9.741, 5.52], [1.513, 5.697, 10.081], [2.039, 4.202, 8.023], [7.746, 1.691, 8.32], [8.991, 1.455, 12.738], [6.371, 1.012, 7.863], [2.93, 1.016, 9.61], [0.568, 9.525, 6.08], [3.921, 9.299, 15.987], [5.296, 4.995, 9.921], [1.098, 4.814, 11.42], [9.56, 9.828, 8.494], [4.35, 1.76, 9.428], [1.297, 8.131, 5.583], [8.381, 5.992, 10.511], [3.2, 9.936, 9.75], [8.597, 4.931, 5.883], [8.347, 3.728, 15.802], [7.263, 2.184, 9.853], [2.579, 0.794, 12.657], [0.085, 3.268, 6.495], [7.477, 5.194, 12.87], [5.781, 6.11, 10.998], [8.351, 9.051, 7.739], [9.152, 0.88, 8.324], [5.559, 10.349, 7.116], [3.576, 1.848, 13.483], [2.782, 5.379, 14.868], [2.138, 6.81, 7.758], [4.654, 8.399, 11.042], [2.482, 4.706, 12.259], [5.854, 1.954, 12.141], [0.422, 3.416, 11.009], [9.245, 4.48, 8.467], [2.243, 1.184, 8.149], [7.773, 6.522, 7.834], [5.539, 8.969, 15.684], [3.39, 5.404, 13.391], [9.147, 3.828, 6.958], [1.614, 5.299, 5.7], [4.995, 2.693, 13.357], [8.038, 7.598, 5.497], [1.598, 0.23, 5.747], [6.657, 4.666, 9.094], [1.607, 3.85, 6.505], [4.051, 5.562, 9.017], [10.165, 6.702, 6.863], [6.602, 9.758, 5.976], [5.633, 1.996, 10.453], [1.216, 6.734, 6.423], [9.589, 9.384, 10.021], [7.574, 7.816, 12.152], [4.76, 9.544, 9.891], [2.69, 1.112, 6.58], [7.198, 6.322, 11.757], [10.453, 5.546, 12.307], [10.018, 0.554, 13.688], [5.796, 0.15, 10.547], [3.375, 8.289, 12.102], [8.066, 5.465, 9.014], [5.086, 3.606, 10.665], [9.601, 9.547, 13.236], [8.619, 6.443, 6.461], [5.19, 9.317, 8.348], [2.451, 5.576, 8.771], [8.099, 9.102, 6.127], [5.637, 3.985, 22.686], [4.167, 7.486, 24.073], [2.871, 2.239, 24.448], [1.279, 2.217, 17.024], [5.314, 9.235, 24.498], [9.559, 5.663, 20.451], [9.897, 3.919, 18.55], [8.166, 3.987, 22.496], [7.265, 0.642, 18.787], [6.753, 5.735, 22.976], [1.502, 2.239, 22.973], [4.291, 2.42, 20.246], [7.057, 5.755, 20.832], [1.829, 9.239, 20.849], [1.504, 9.237, 22.971], [0.579, 5.756, 18.972], [0.065, 2.235, 24.5], [3.258, 0.437, 20.387], [9.61, 9.248, 20.708], [2.872, 9.24, 24.445], [2.87, 5.742, 24.447], [4.167, 0.486, 24.076], [8.421, 3.974, 20.327], [4.319, 5.595, 20.239], [3.058, 4.017, 20.463], [5.37, 2.179, 17.134], [0.922, 5.788, 17.005], [1.797, 2.163, 20.775], [5.903, 9.22, 19.044], [2.917, 7.487, 22.488], [4.359, 9.202, 20.625], [5.312, 5.735, 24.498], [2.039, 0.321, 18.776], [8.121, 5.738, 24.452], [7.067, 2.207, 20.859], [5.903, 2.141, 19.053], [0.387, 3.988, 22.686], [7.084, 9.273, 20.741], [0.388, 7.488, 22.685], [0.065, 9.237, 24.498], [9.418, 7.487, 24.078], [4.7, 4.341, 13.404], [1.142, 0.836, 13.426], [5.904, 5.863, 18.976], [9.949, 7.567, 18.855], [0.544, 9.224, 19.281], [4.166, 3.985, 24.076], [8.167, 0.487, 22.494], [9.995, 0.429, 18.817], [8.123, 2.239, 24.453], [8.168, 7.486, 22.494], [0.631, 2.223, 18.985], [1.801, 5.812, 20.809], [6.754, 2.238, 22.978], [4.638, 0.38, 18.834], [9.587, 2.29, 20.494], [4.64, 7.595, 18.714], [2.916, 0.488, 22.49], [5.639, 0.488, 22.686], [9.419, 0.486, 24.077], [0.388, 0.487, 22.682], [1.502, 5.739, 22.972], [3.259, 7.491, 20.348], [5.313, 2.236, 24.503], [6.755, 9.237, 22.976], [8.53, 0.528, 20.385], [5.641, 7.486, 22.685], [9.417, 3.986, 24.08], [8.122, 9.24, 24.451], [8.494, 7.455, 20.376], [2.914, 3.988, 22.492], [0.064, 5.738, 24.501], [6.914, 3.978, 18.906], [3.791, 6.978, 13.038], [10.201, 7.884, 11.628], [5.622, 7.373, 15.442], [7.234, 10.067, 12.496], [7.449, 1.3, 16.053], [3.32, 6.824, 16.62], [6.022, 2.572, 14.58], [8.853, 3.491, 11.731], [6.493, 4.928, 15.27], [6.231, 9.978, 14.561], [1.929, 4.034, 18.896], [0.134, 3.927, 16.019], [3.38, 0.965, 16.794], [6.304, 9.512, 17.032], [7.178, 7.446, 18.833], [1.907, 8.041, 11.581], [1.987, 7.583, 18.792], [9.603, 0.948, 15.194], [5.124, 5.337, 17.222]]}, "structure_after_r2SCAN": {"cell_angstrom": [10.5, 10.5, 30.0], "elements": "O O O O O O O O O Si O O Si Si O Si Si Si O O O O O O O Si O O O O O Si O O O O O O O O O O Si Si Si O Si O O O Si O O O Si Si O O Si Si Si O Si O Si Si O O Si O Si Si O Hf O O O O O O O Hf Hf O O O Hf Hf O Hf O O O Hf Hf O Hf O O O Hf O O O O O O Hf O O O O Hf O O Hf O Hf Hf O O O O Hf O Hf O O O O O Hf O Hf Hf O Hf Hf O Hf O Hf O O O O Pr O Pr Pr Pr O La La O O La La O O O O O O", "tags": "10010001001010111010110111011000110111100011001000000010111011111011000022212112122111212112221111111212121121222111112212211211122222122122212211111111111111111111", "positions_angstrom": [[2.454, 1.443, 11.061], [7.977, 2.748, 7.124], [0.426, 9.484, 7.707], [3.525, 9.953, 12.693], [2.584, 2.646, 5.997], [4.185, 0.449, 6.458], [9.515, 9.741, 5.52], [1.542, 5.692, 10.127], [2.039, 4.202, 8.023], [7.746, 1.691, 8.32], [9.169, 1.403, 13.113], [6.371, 1.012, 7.863], [2.997, 1.06, 9.57], [0.568, 9.525, 6.08], [4.534, 9.997, 15.721], [5.305, 5.006, 9.921], [1.276, 4.914, 11.574], [9.56, 9.828, 8.494], [4.418, 1.781, 9.336], [1.297, 8.131, 5.583], [8.445, 5.991, 10.507], [3.23, 9.978, 9.759], [8.597, 4.931, 5.883], [8.949, 3.899, 14.94], [7.286, 2.176, 9.824], [2.752, 0.896, 12.575], [0.085, 3.268, 6.495], [7.557, 5.476, 12.925], [5.832, 6.113, 10.996], [8.351, 9.051, 7.739], [9.152, 0.88, 8.324], [5.559, 10.349, 7.116], [3.721, 2.031, 13.321], [3.327, 5.497, 14.93], [2.138, 6.81, 7.758], [4.715, 8.377, 10.956], [2.709, 4.933, 12.337], [6.099, 2.067, 12.069], [0.576, 3.496, 11.41], [9.245, 4.48, 8.467], [2.243, 1.184, 8.149], [7.773, 6.522, 7.834], [6.103, 9.538, 15.375], [3.748, 5.568, 13.382], [9.147, 3.828, 6.958], [1.614, 5.299, 5.7], [5.169, 2.817, 13.19], [8.038, 7.598, 5.497], [1.598, 0.23, 5.747], [6.657, 4.666, 9.094], [1.607, 3.85, 6.505], [4.051, 5.562, 9.017], [10.165, 6.702, 6.863], [6.602, 9.758, 5.976], [5.685, 2.03, 10.399], [1.216, 6.734, 6.423], [9.535, 9.457, 10.043], [7.678, 7.964, 11.934], [4.788, 9.574, 9.883], [2.69, 1.112, 6.58], [7.264, 6.453, 11.686], [10.718, 5.71, 12.55], [10.345, 0.389, 13.75], [5.792, 0.197, 10.551], [3.532, 8.388, 12.101], [8.066, 5.465, 9.014], [5.032, 3.606, 10.639], [9.947, 9.504, 13.016], [8.619, 6.443, 6.461], [5.19, 9.317, 8.348], [2.451, 5.576, 8.771], [8.099, 9.102, 6.127], [6.571, 4.829, 22.309], [5.101, 8.33, 23.696], [3.805, 3.082, 24.071], [2.052, 3.035, 16.627], [6.248, 10.079, 24.122], [10.433, 6.505, 20.095], [10.729, 4.75, 18.174], [9.1, 4.831, 22.119], [8.116, 1.378, 18.397], [7.687, 6.579, 22.6], [2.437, 3.082, 22.596], [5.188, 3.285, 19.858], [7.947, 6.593, 20.468], [2.72, 10.072, 20.452], [2.438, 10.081, 22.594], [1.404, 6.602, 18.634], [0.999, 3.079, 24.123], [4.138, 1.309, 19.991], [10.51, 10.093, 20.344], [3.806, 10.084, 24.069], [3.804, 6.585, 24.07], [5.101, 1.329, 23.699], [9.317, 4.81, 19.935], [5.207, 6.454, 20.004], [3.937, 4.87, 20.073], [6.378, 3.142, 16.821], [1.584, 6.676, 16.65], [2.703, 3.025, 20.398], [6.732, 10.03, 18.711], [3.851, 8.331, 22.112], [5.241, 10.062, 20.243], [6.246, 6.578, 24.122], [2.897, 1.199, 18.41], [9.055, 6.582, 24.075], [7.989, 3.039, 20.469], [6.816, 2.95, 18.709], [1.321, 4.832, 22.31], [7.98, 10.107, 20.392], [1.322, 8.332, 22.309], [0.999, 10.081, 24.122], [10.352, 8.331, 23.702], [4.999, 4.478, 13.25], [1.367, 0.885, 13.39], [6.725, 6.687, 18.683], [10.793, 8.415, 18.508], [1.408, 10.068, 18.889], [5.1, 4.828, 23.7], [9.101, 1.331, 22.117], [10.866, 1.275, 18.471], [9.057, 3.083, 24.076], [9.102, 8.33, 22.117], [1.5, 3.052, 18.614], [2.679, 6.652, 20.444], [7.688, 3.081, 22.602], [5.513, 1.25, 18.444], [10.487, 3.129, 20.125], [5.468, 8.394, 18.379], [3.851, 1.331, 22.113], [6.573, 1.331, 22.31], [10.354, 1.329, 23.7], [1.322, 1.331, 22.306], [2.436, 6.582, 22.596], [4.115, 8.335, 19.981], [6.248, 3.08, 24.126], [7.689, 10.08, 22.599], [9.421, 1.351, 19.997], [6.575, 8.33, 22.308], [10.351, 4.83, 23.703], [9.056, 10.083, 24.074], [9.356, 8.31, 19.998], [3.848, 4.831, 22.115], [0.998, 6.581, 24.124], [7.803, 4.84, 18.529], [4.044, 7.177, 13.138], [10.356, 7.853, 11.503], [6.089, 7.94, 15.257], [7.689, 10.257, 12.06], [8.109, 1.537, 15.605], [4.007, 7.476, 16.335], [5.975, 2.605, 14.561], [9.117, 3.72, 12.497], [6.81, 4.997, 15.236], [6.829, 10.368, 14.181], [2.778, 4.903, 18.504], [0.958, 4.789, 15.674], [4.241, 1.765, 16.33], [6.931, 10.188, 16.658], [8.007, 8.286, 18.49], [2.057, 8.048, 11.676], [2.828, 8.364, 18.412], [10.105, 0.486, 15.316], [5.708, 5.972, 17.118]]}, "notes_on_the_results": {"known_limit": "Where our DFT code holds a lanthanide's 4f shell in the core, it uses pslibrary's PAW files with an added f projector. That projector was set by agreement with VASP, so a repeat in VASP isn't wholly independent. "}, "run_times": ["melt and quench of 2 cells with the learned potential PET-MAD, 64 runs (164 atoms): 2,612 to 6,873 s each on 4 vCPUs (AMD EPYC, Intel Xeon).", "r²SCAN relaxation in our DFT code, 126 runs (164 atoms): 172 to 1,145 s each on 16 vCPUs (AMD EPYC, Intel Xeon).", "HSE06 single point in our DFT code, 4 runs (164 atoms): 485 to 807 s each on 16 vCPUs (AMD EPYC, Intel Xeon)."]}